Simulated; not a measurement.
{"series": "On chlorides, heavier halides and chlorinated surfaces, a metal atom takes 1 OCH₃ in exchange for the surface's halide", "what_changes": "the surface", "about": "These values are gathered from the members' own records, and the series may have further members that aren't given here. A pair of members is compared in the methods that have both. The methods disagree on it if two put it in opposite orders, each by more than any stated margin, and it's otherwise too close to tell if one is within that margin. Signs are counted likewise. A percentage is null where the mean size is within the margin. Agreement between methods doesn't show that they're right.", "quantities": [{"quantity": "the energy to take up the last ligand from its acid, in eV"}, {"quantity": "the energy for the atom to leave with its ligands, in eV"}, {"quantity": "the energy of the whole removal from this site, in eV"}, {"quantity": "the energy of the whole removal from the bulk crystal, in eV", "methods_and_checks": ["A model of a step in thermal atomic layer etching. Materials and reagents are varied systematically, so this pair needn't be a known or workable etch. Each value is the energy of its equation's right side less the left, so a large positive one is a very unfavourable step. What isn't in square brackets is a gas. Each gas is the one written molecule, though some would condense or form dimers, as those of Al and Ga do strongly. Plane-wave PAW DFT, with no zero-point terms. Learned potentials proposed the structures, r²SCAN+rVV10 converged them, and any other method is a single point on those. RPBE has no dispersion term, so can put a state that dispersion binds, as it does a large adsorbed molecule, far too high. This sort missed our check against the temperatures at which chlorosilanes and TiCl₄ begin to etch fluoride powders, which tests only an order. Over 17 cases, the energy of an atom's whole removal from one flat face in r²SCAN+rVV10 put 28 of 38 like pairs (74%) in the measured order, where the mark was 75% and chance gives 50%. Those cases rest on seven slabs, and no other ligand or sort of surface was tested. With two or more ligands on the atom, one search alone can miss a far lower form. "], "members": [{"member": "AgCl(100)", "note": "[Ag's share of the crystal] + CH₃OH → Ag(OCH₃) + HCl. It doesn't depend on the face. Its own record lists a doubt.", "r²SCAN+rVV10": 4.04, "HSE06-D3(BJ)": 4.08, "rev-vdW-DF2": 3.43, "RPBE": 2.47, "ωB97M-V": 4.03}, {"member": "CoCl₂(10-14)", "note": "[Co's share of the crystal] + CH₃OH → CoCl(OCH₃) + HCl. It doesn't depend on the face.", "r²SCAN+rVV10": 2.93, "HSE06-D3(BJ)": 3.11, "rev-vdW-DF2": 2.39, "RPBE": 1.37, "ωB97M-V": 3.13}, {"member": "CoCl₂(10-14) with one added CoCl₂ unit", "note": "[Co's share of the crystal] + CH₃OH → CoCl(OCH₃) + HCl. It doesn't depend on the face.", "r²SCAN+rVV10": 2.93, "HSE06-D3(BJ)": 3.11, "rev-vdW-DF2": 2.39, "RPBE": 1.37, "ωB97M-V": 3.13}, {"member": "CuCl(110)", "note": "[Cu's share of the crystal] + CH₃OH → Cu(OCH₃) + HCl. It doesn't depend on the face. Its own record lists a doubt.", "r²SCAN+rVV10": 3.95, "HSE06-D3(BJ)": 4.03, "rev-vdW-DF2": 3.39, "RPBE": 2.58, "ωB97M-V": 3.8}, {"member": "CuCl₂(001)", "note": "[Cu's share of the crystal] + CH₃OH → CuCl(OCH₃) + HCl. It doesn't depend on the face.", "r²SCAN+rVV10": 2.55, "HSE06-D3(BJ)": 2.77, "rev-vdW-DF2": 2.05, "RPBE": 1.07}, {"member": "LaCl₃(10-10)", "note": "[La's share of the crystal] + CH₃OH → LaCl₂(OCH₃) + HCl. It doesn't depend on the face.", "r²SCAN+rVV10": 3.92, "HSE06-D3(BJ)": 4.11, "rev-vdW-DF2": 3.52, "RPBE": 1.9, "ωB97M-V": 4.21}, {"member": "MgCl₂(10-14)", "note": "[Mg's share of the crystal] + CH₃OH → MgCl(OCH₃) + HCl. It doesn't depend on the face.", "r²SCAN+rVV10": 3.56, "HSE06-D3(BJ)": 3.67, "rev-vdW-DF2": 3.2, "RPBE": 2.39, "ωB97M-V": 3.55}, {"member": "MnCl₂(10-14)", "note": "[Mn's share of the crystal] + CH₃OH → MnCl(OCH₃) + HCl. It doesn't depend on the face.", "r²SCAN+rVV10": 3.13, "HSE06-D3(BJ)": 3.32, "rev-vdW-DF2": 2.6, "RPBE": 1.65, "ωB97M-V": 3.37}, {"member": "NiCl₂(10-14)", "note": "[Ni's share of the crystal] + CH₃OH → NiCl(OCH₃) + HCl. It doesn't depend on the face.", "r²SCAN+rVV10": 3.23, "HSE06-D3(BJ)": 3.26, "rev-vdW-DF2": 2.46, "RPBE": 1.4, "ωB97M-V": 3.35}, {"member": "NiCl₂(10-14) with one added NiCl₂ unit", "note": "[Ni's share of the crystal] + CH₃OH → NiCl(OCH₃) + HCl. It doesn't depend on the face.", "r²SCAN+rVV10": 3.23, "HSE06-D3(BJ)": 3.26, "rev-vdW-DF2": 2.46, "RPBE": 1.4, "ωB97M-V": 3.35}, {"member": "α-PdCl₂(110)", "note": "[Pd's share of the crystal] + CH₃OH → PdCl(OCH₃) + HCl. The Pd ion's spin changes, on which methods differ much. It doesn't depend on the face.", "r²SCAN+rVV10": 3.45, "HSE06-D3(BJ)": 3.61, "rev-vdW-DF2": 3.13, "RPBE": 1.92}, {"member": "δ-ZnCl₂(100)", "note": "[Zn's share of the crystal] + CH₃OH → ZnCl(OCH₃) + HCl. It doesn't depend on the face.", "r²SCAN+rVV10": 2.65, "HSE06-D3(BJ)": 2.72, "rev-vdW-DF2": 2.26, "RPBE": 1.46, "ωB97M-V": 2.64}], "agreement": {"margin": 0.03, "all methods but RPBE": {"on_each_member's_sign": {"agree": 12, "disagree": 0}, "on_each_pair's_order": {"agree": 59, "disagree": 4, "too_close_to_tell": 3}}, "all methods": {"on_each_member's_sign": {"agree": 12, "disagree": 0}, "on_each_pair's_order": {"agree": 48, "disagree": 11, "too_close_to_tell": 7}}, "HSE06-D3(BJ) against r²SCAN+rVV10": {"on_each_member's_sign": {"agree": 12, "disagree": 0}, "on_each_pair's_order": {"agree": 59, "disagree": 3, "too_close_to_tell": 4}, "mean_difference": 0.123, "mean_absolute_difference_as_percent_of_the_mean_size": 3.7, "mean_absolute_difference_in_changes_between_members_as_percent_of_their_mean_size": 14.0}, "rev-vdW-DF2 against r²SCAN+rVV10": {"on_each_member's_sign": {"agree": 12, "disagree": 0}, "on_each_pair's_order": {"agree": 60, "disagree": 3, "too_close_to_tell": 3}, "mean_difference": -0.524, "mean_absolute_difference_as_percent_of_the_mean_size": 15.9, "mean_absolute_difference_in_changes_between_members_as_percent_of_their_mean_size": 28.4}, "ωB97M-V against r²SCAN+rVV10": {"on_each_member's_sign": {"agree": 10, "disagree": 0}, "on_each_pair's_order": {"agree": 39, "disagree": 1, "too_close_to_tell": 5}, "mean_difference": 0.099, "mean_absolute_difference_as_percent_of_the_mean_size": 4.0, "mean_absolute_difference_in_changes_between_members_as_percent_of_their_mean_size": 28.5}, "RPBE against r²SCAN+rVV10": {"on_each_member's_sign": {"agree": 12, "disagree": 0}, "on_each_pair's_order": {"agree": 50, "disagree": 8, "too_close_to_tell": 8}, "mean_difference": -1.55, "mean_absolute_difference_as_percent_of_the_mean_size": 47.0, "mean_absolute_difference_in_changes_between_members_as_percent_of_their_mean_size": 48.7}}}]}